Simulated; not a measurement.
{"formula": "C18H14F4N2O2", "space_group": "P-1", "property": "refractive index and optical absorption", "method": {"name": "r²SCAN+rVV10 by independent particles, moved to HSE06's gap, without excitons, local fields, phonons or spin–orbit coupling", "program": "dft", "known_error": "In our tests on three crystals of molecules or rare-gas atoms the refractive index was 6 to 9% too high, partly because their relaxed cells are denser than the measured ones."}, "notes": ["Local fields, which are strong in a molecule or a molecular ion, would lower the index most along its bonds, and can halve the birefringence, though they hardly changed a carbonate's.", "The onsets rest on HSE06's gap, which is too narrow in such crystals, and leave out excitons, which lower a real edge and so take back much of that error, or reverse it. In our two tests, that gap lay 0.3 and 0.4 eV above the measured edge of absorption.", "Coordinates of k are in the reciprocal axes of the conventional cell.", "The remaining notes are on the crystal's structure and ground state.", "In a crystal of molecules, the gap in r²SCAN+rVV10 was typically 35 to 45% narrower than by G₀W₀ in our tests."], "values": {"refractive_index_at_long_wavelengths": 1.75, "electronic_permittivity": 3.06, "refractive_index_at_589_nm": 1.79, "refractive_index_at_589_nm_by_polarisation": {"at 60° from b": 1.51, "at 31° from a": 1.88, "at 36° from b": 1.95}, "birefringence_at_long_wavelengths": 0.397, "birefringence_at_589_nm": 0.436, "abbe_number": 26, "onset_of_direct_absorption_at_1_per_μm_eV": 3.9, "onset_above_band_gap_eV": 0.06, "onset_of_direct_absorption_at_10_per_μm_eV": 5.26, "direct_absorption_at_589_nm_per_μm": 0, "efficiency_of_an_ideal_solar_cell_0.5_μm_thick_by_direct_absorption_percent": 0.1}, "structure": {"cell": {"a": 6.084, "b": 7.36, "c": 8.913, "alpha": 87.63, "beta": 75.53, "gamma": 71.25}, "sites": [["C", "2i", 0.0079, 0.31, 0.2816], ["C", "2i", 0.0591, 0.2299, 0.4183], ["C", "2i", 0.0746, 0.8929, 0.4882], ["C", "2i", 0.13, 0.4298, 0.2037], ["C", "2i", 0.2416, 0.268, 0.4667], ["C", "2i", 0.3568, 0.3861, 0.38], ["C", "2i", 0.3504, 0.027, 0.9031], ["C", "2i", 0.3779, 0.8734, 0.9995], ["C", "2i", 0.47, 0.1606, 0.901], ["H", "2i", 0.0879, 0.4992, 0.1001], ["H", "2i", 0.1287, 0.7171, 0.7634], ["H", "2i", 0.1186, 0.8513, 0.3653], ["H", "2i", 0.2429, 0.8715, 0.5202], ["H", "2i", 0.2886, 0.2119, 0.5729], ["H", "2i", 0.4991, 0.4194, 0.4141], ["H", "2i", 0.4557, 0.6101, 0.1925], ["O", "2i", 0.4292, 0.3123, 0.8117], ["N", "2i", 0.3015, 0.4687, 0.252], ["F", "2i", 0.2031, 0.0476, 0.8087], ["F", "2i", 0.2605, 0.7483, 0.9931]], "relaxed_in": "r²SCAN+rVV10", "starting_structure": "a measured one from the Crystallography Open Database"}, "ground_state": {"method": "r²SCAN+rVV10", "program": "dft", "energy_above_hull_meV_per_atom": 322, "magnetic_order": "none"}, "notes_on_the_results": {"notes": ["Every transition is moved up by 0.96 eV, which makes the least direct gap 3.88 eV, as in HSE06. The band gap in HSE06 is 3.84 eV, and without phonons nothing is absorbed between the two.", "The transition across r²SCAN+rVV10's least direct gap, at the zone-boundary point k = (0.5, 0.5, 0.5), is weak: its Kane energy 2|p|²/m is 0.07 eV, as a mean over polarisations. The first transition at that point whose mean Kane energy is 1 eV or more lies 1.84 eV higher.", "Some polarisation reaches 1 per μm at 3.88 eV, and each has done so by 5.19 eV. But they don't all reach it at once until 5.55 eV.", "Up to 11 eV, the mean ε₂, smoothed by 0.1 eV, has peaks of 6.0 at 5.8 eV and 7.0 at 6.3 eV.", "The remaining notes are on the crystal's structure and ground state.", "Its volume ends 5% smaller than in the measured structure from which it began. The calculation leaves out thermal and zero-point expansion."]}, "run_times": {"this_property": ["HSE06 single point with band energies (40 atoms, 32 k-points, bands at 4 k-points): 44 s on 16 vCPUs (Intel Xeon).", "r²SCAN+rVV10 single point with independent-particle optics (40 atoms, 60 k-points, 161 bands, k·p interpolation between the k-points): 63 s on 16 vCPUs (Intel Xeon).", "r²SCAN+rVV10 single point with independent-particle optics (40 atoms, 60 k-points, 1 k-point for the optics, 55 empty bands): 25 s on 16 vCPUs (Intel Xeon).", "Together these used 35 vCPU-minutes."]}}